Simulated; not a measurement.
{"formula": "CaPt2Ga4", "space_group": "Pnma", "property": "plasma frequency and Fermi velocity", "method": {"name": "r²SCAN", "program": "The DFT code and BoltzTraP2 26.3.1", "known_error": "In our tests on 28 metals, its plasma frequencies missed the measured ones by 13% in the median and were mostly too high, most of all in the magnets Fe and FeSn, at 1.7 and 2.6 times the measured."}, "notes": ["BoltzTraP2 interpolated the bands from 1380 irreducible k-points. The sums over the Fermi surface are at 300 K, without spin–orbit coupling. The plasma frequency is Drude's, unscreened. All electrons are taken to have one mean free path λ, which isn't calculated. Correlations that make electrons heavier are left out."], "structure": {"cell": {"a": 17.002, "b": 4.325, "c": 6.666}, "sites": [["Ca", "4c", 0.1417, 0.25, 0.018], ["Pt", "4c", 0.2143, 0.25, 0.5285], ["Pt", "4c", 0.4648, 0.25, 0.7484], ["Ga", "4c", 0.0669, 0.25, 0.4734], ["Ga", "4c", 0.3116, 0.25, 0.2295], ["Ga", "4c", 0.3143, 0.25, 0.8224], ["Ga", "4c", 0.462, 0.25, 0.3512]], "relaxed_in": "r²SCAN", "starting_structure": "a calculated one from the Alexandria database"}, "values": {"plasma_frequency_eV": 4.31, "rms_fermi_velocity_1e5_m_per_s": 5.87, "resistivity_times_mean_free_path_1e-16_ohm_m2": 16.5, "lowest_plasma_frequency_eV": 2.55, "highest_plasma_frequency_eV": 6.08, "resistivity_times_mean_free_path_along_best_axis_1e-16_ohm_m2": 8.9, "resistivity_times_mean_free_path_along_worst_axis_1e-16_ohm_m2": 41.4}, "ground_state": {"method": "r²SCAN", "program": "dft", "energy_above_hull_meV_per_atom": 10, "magnetic_order": "none"}, "notes_on_the_results": {"notes": ["The plasma frequency is 6.08 eV along b, 3.49 along c and 2.55 along a, with a root mean square of 4.31. On their own k-mesh, these sums have 0.36 states per eV and atom at the Fermi level.", "The resistivity times λ is 8.90 × 10⁻¹⁶ Ω m² along b, 22.0 along c and 41.4 along a, with a harmonic mean of 16.5."]}, "run_times": {"this_property": ["r²SCAN single point with band energies, 10 runs (28 atoms, 100 k-points): from 35 s (bands at 36 k-points) to 3.5 min (bands at 320 k-points) on 16 vCPUs, summing to 21 min.", "BoltzTraP2, band interpolation and Boltzmann transport, 5 runs (28 atoms, 16 bands): from 3 s (36 irreducible k-points) to 13 s (1,380 irreducible k-points) on 4 vCPUs (Intel Xeon), summing to 29 s.", "Together these used 5.6 vCPU-hours."]}}